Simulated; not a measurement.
{"formula": "ZrSnS3", "space_group": "Pnma", "property": "point defect", "of": {"defect": "Sn on Zr's site"}, "method": {"name": "HSE06 supercell at one k-point, with the atoms held where r²SCAN+rVV10 left them after a search in PBEsol, and corrected for its size", "program": "VASP 6.6.1, with our DFT code for the band gap and the permittivities, and pydefect 0.10.1 for the correction"}, "notes": ["Charges from +2 to −2 were calculated, in a supercell of 60 atoms whose images lie 10.0 Å apart. There, at one mean-value k-point, away from Γ, VASP relaxed 18 defect structures with PBEsol, and then, with r²SCAN+rVV10, the best at each charge that the defect held. A relaxation stops, often at its first step in the second functional, once it is predicted to gain under 4 meV more in the first or 8 meV in the second, and that gain is counted. One that runs out of steps may have up to 50 meV left. The size correction (after Kumagai and Oba) uses a static permittivity of 16 to 31 by axis.", "VASP then ran HSE06 on three of the defect's structures and on the perfect cell, with the atoms held. Those are the states that were stable in r²SCAN or might become so, and the hybrid hasn't tested any other charge. The valence-band top is the perfect cell's highest level, moved by r²SCAN's step from its k-point to the true top, and the gap of 1.5 eV is HSE06's by our DFT code. These values leave out spin–orbit coupling, which hardly changes the ground state's gap.", "An electron that might trap itself beside it wasn't sought. Only the nearest neighbours are listed, so longer bonds may be left out.", "The remaining notes are on the crystal's structure and ground state.", "The gap in r²SCAN+rVV10 is typically 20 to 30% too narrow, by our tests."], "caution": "Some of these results are doubtful; see the notes after them.", "structure": {"cell": {"a": 9.303, "b": 3.728, "c": 13.83}, "sites": [["Zr", "4c", 0.1622, 0.25, 0.0484], ["Sn", "4c", 0.0445, 0.25, 0.6715], ["S", "4c", 0.0113, 0.25, 0.8921], ["S", "4c", 0.1702, 0.25, 0.4928], ["S", "4c", 0.2719, 0.25, 0.2167]], "relaxed_in": "r²SCAN+rVV10", "starting_structure": "a measured one from the Crystallography Open Database"}, "values": {"host_band_gap_eV": 1.52, "stable_charges": [0, -1, -2], "transition_levels": [{"charges": "0/-1", "above_valence_band_eV": 1.34, "below_conduction_band_eV": 0.19}, {"charges": "-1/-2", "above_valence_band_eV": 1.36, "below_conduction_band_eV": 0.17}]}, "ground_state": {"method": "r²SCAN+rVV10", "program": "our DFT code", "energy_above_hull_meV_per_atom": 0, "magnetic_order": "none"}, "notes_on_the_results": {"notes": ["As the Fermi level rises through the gap, the defect's charge goes from 0 to −1, then −2. (0/−1) lies 1.34 eV above the valence-band top and 0.19 eV below the conduction-band bottom. (−1/−2) lies 1.36 eV above the valence-band top and 0.17 eV below the conduction-band bottom. No positive state was found to be stable in the gap.", "Counting from the valence-band top, the study from r²SCAN+rVV10's energies, in the same gap, has (0/−1) at 1.24 eV; (−1/−2) at 1.32 eV.", "At a charge of 0, it has 6 S at 2.52 to 2.60 Å, where Zr had 6 S at 2.54 to 2.60 Å. At a charge of −1, with one unpaired electron and 33% of the atoms' spin on one Sn, it has 6 S at 2.59 to 2.66 Å, where Zr had 6 S at 2.54 to 2.60 Å. At a charge of −2, it has 6 S at 2.69 to 2.78 Å, where Zr had 6 S at 2.54 to 2.60 Å.", "That near the conduction-band bottom, and at so high a charge, (−1/−2) may not lie in the gap at all, given the error of the correction for the cell's size.", "The charge −1 is stable by only 0.01 eV, which is within this method's error, so it may not be stable at all."], "on_the_method": {"known_error": "This sort of defect wasn't checked systematically, but donors' levels deeper than 0.1 eV were 0.3 eV from measured ones on average, and anion vacancies' 0.5 eV."}}, "run_times": {"this_property": ["Our DFT code, r²SCAN single point, 2 runs (20 atoms): 8 s (20 k-points) and 48 s (84 k-points) on 4 vCPUs.", "Our DFT code, r²SCAN single point with band energies (20 atoms, 20 k-points, bands at 93 k-points): 15 s on 16 vCPUs (AMD EPYC).", "Our DFT code, r²SCAN single point with band energies (20 atoms, 20 k-points, bands at 14 k-points): 28 s on 4 vCPUs (Intel Xeon).", "Our DFT code, HSE06 single point with band energies (20 atoms, 32 k-points, bands at 3 k-points): 2.9 min on 32 vCPUs (AMD EPYC).", "Our DFT code, r²SCAN single point with band energies (20 atoms, 48 k-points, bands at 4 k-points): 16 s on 4 vCPUs (AMD EPYC).", "Our DFT code, r²SCAN DFPT Γ-point phonons, permittivity and Born charges with their ground state (20 atoms, 60 k-points, further k-points of its own for the field's response): 2.4 min on 16 vCPUs (AMD EPYC).", "pydefect, finite-size charge corrections, 21 runs: 2 to 3 s each on 4 vCPUs (AMD EPYC), summing to 52 s.", "Its runs, timed or not, include those on the perfect crystal, and the semilocal search for the defect's structures."]}}